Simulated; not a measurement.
{"material": "amorphous SiO₂/largely crystalline HfO₂ with an oxide layer of 75% Gd and 25% Li", "family": "dipole layers between amorphous silica and largely crystalline hafnia", "design": {"dopant": "Gd", "codopant": "Li", "share": 25}, "added_cations_1e14_per_cm2": {"Gd": 5.44, "Li": 1.81}, "method": "Learned potentials made this structure. NEP89 quenched the two films, and PET-MAD relaxed them, and then, with every mass set to 25 u, melted the middle of the stack at 5000 K, held it at 3200 K for 4.5 ps, cooled it to 1400 K in 9 ps and then to 100 K, and relaxed it. r²SCAN in VASP at 420 eV (PAW, Γ point, dipole correction) then relaxed it for up to 12 steps, towards 0.12 eV/Å. Atoms tagged 0 stayed where the potentials put them, and those tagged 2 moved as one body. A threshold shift is the vacuum step of a blank, which is the same stack with a layer of HfO₂, less this stack's. The learned potential is poor for open 4f shells, so it melted Y in place of Gd, and only the DFT relaxation tells the two apart. There Gd is trivalent, with its 4f electrons held in the core, so their levels are left out of the gap. Our DFT code has no PAW file of Eu, Gd or Yb with 4f in the core, so VASP calculated these cells. The undoped ones are our DFT code's.", "check_against_measurements": "This method missed its check: for six elements, differences between mean shifts were 0.32 V off, where 0.25 was allowed and predicting no change gives 0.44. That supports a large change's direction, and not its size. The other quantities are unchecked. Measured with Gd alone, in other stacks: about −0.35 V from a cap of unknown dose, though +0.11 V without the gate's silicon overlayer (Caraveo-Frescas et al., Applied Physics Letters, 2012). No measured shift was compared for Li.", "limits": "There is no silicon channel, gate metal or fixed charge, and the layer was put at the interface by hand. The potentials have no explicit long-range electrostatics. PET-MAD's energies favour large dipoles more than r²SCAN's do, so it probably exaggerates differences between layers. The slab's free faces can set its gap. The melt's height is fixed by an assumed volume for each oxide, which the added thickness mostly repeats.", "note": "This is one small glass. Its step scatters from glass to glass by 0.6 to 1.2 V, depending on the layer, so only the mean of many is a prediction. A state's shares are of its weight inside VASP's PAW spheres, and another division would give other shares.", "zero_of_the_shifts": "The blank only adds HfO₂ to HfO₂, which should shift nothing, yet its vacuum step lies 0.26 ± 0.05 V from that of the stack with no layer, for an unknown cause. So the zero of these shifts is unsure by about that much, and those from the blank were mostly more negative than the measured ones.", "threshold_shift_of_all_cells_V": {"mean": -0.629, "standard_error": 0.085, "cells": 126, "mean_from_the_stack_with_no_layer": -0.366}, "r2SCAN": {"vacuum_step_hafnia_less_silica_eV": -0.807, "slab_gap_eV": 4.529, "highest_filled_state_shares": {"O": 0.94, "Si": 0.0, "Hf": 0.06, "Gd": 0.0, "Li": 0.0}, "lowest_empty_state_shares": {"O": 0.14, "Si": 0.0, "Hf": 0.81, "Gd": 0.05, "Li": 0.0}, "threshold_shift_V": -0.811, "largest_force_left_eV_per_angstrom": 0.363, "dopants": {"Gd": {"effective_coordination_number": 5.46, "oxygen_bond_angstrom": 2.28, "share_of_its_oxygens_on_Si": 0.47, "share_of_its_oxygens_on_Hf": 0.57}, "Li": {"effective_coordination_number": 3.18, "oxygen_bond_angstrom": 1.962, "share_of_its_oxygens_on_Si": 0.83, "share_of_its_oxygens_on_Hf": 0.17}}, "Si_O_Si_bridges": 41, "oxygens_on_one_Si": 14, "O_O_bonds": 0}, "structure_from_the_learned_potentials": {"cell_angstrom": [10.5, 10.5, 29.0], "elements": "O O O O O O Si Si O Si Si O Si Si O O O Si O O O O O Si O Si O O O O O O Si O O Si Si Si O Si O O O O Si O O O Si O O Si Si Si O Si O O O Si O Si O O O Si O O O Si O O O Hf O Hf O O Hf O O O O O Hf Hf O O O O O O Hf O Hf O O O O Hf O O O O O O Hf Hf Hf Hf O O Hf O O O Hf Hf O O O Hf O O O Hf Hf Hf O Hf O O O Hf Hf O O Hf O O O O O Hf O O Gd O Li O Gd O Gd O Li Gd Gd Gd O O O O", "tags": "010010110101110000001111100001100101110110010101000011100010001111111111211221122212122212112112111122211112121122222122212122222121121112112111111111111111111111", "positions_angstrom": [[6.141, 8.973, 7.474], [10.206, 4.062, 11.346], [9.391, 1.949, 9.234], [10.166, 5.298, 6.428], [1.017, 8.029, 10.23], [6.963, 2.756, 8.586], [8.315, 3.224, 9.376], [0.554, 0.612, 13.347], [1.742, 6.793, 5.656], [4.29, 8.736, 10.643], [8.683, 5.002, 7.034], [8.774, 0.314, 11.28], [8.752, 4.118, 12.099], [5.968, 8.316, 15.485], [5.403, 3.307, 6.629], [3.148, 7.397, 7.833], [1.824, 9.548, 8.157], [3.17, 6.574, 6.428], [3.683, 3.306, 8.606], [4.172, 9.455, 9.223], [5.576, 9.27, 11.52], [6.991, 0.247, 13.23], [2.399, 5.497, 15.325], [3.626, 3.379, 10.265], [4.297, 7.164, 10.349], [0.199, 6.823, 6.178], [8.494, 9.266, 6.75], [4.538, 7.1, 5.7], [6.724, 8.22, 5.179], [6.641, 6.245, 10.714], [4.378, 2.19, 11.103], [7.877, 6.436, 6.813], [0.592, 8.653, 8.744], [2.152, 3.617, 10.917], [10.077, 9.801, 9.227], [9.029, 0.414, 9.696], [1.509, 8.503, 11.734], [5.538, 10.037, 12.968], [7.638, 0.006, 8.988], [0.917, 4.83, 15.016], [1.728, 4.558, 18.305], [3.407, 5.007, 6.68], [8.854, 4.558, 8.607], [1.528, 7.313, 12.821], [5.357, 8.448, 6.117], [4.65, 6.087, 13.652], [4.016, 9.436, 6.459], [5.833, 2.81, 13.56], [8.147, 7.855, 5.968], [7.968, 3.675, 6.349], [6.979, 1.038, 6.641], [7.304, 10.127, 7.462], [4.514, 2.264, 12.751], [5.274, 5.889, 10.041], [8.333, 8.54, 12.749], [4.506, 4.257, 7.595], [0.11, 7.644, 7.58], [5.345, 5.358, 8.509], [10.265, 6.027, 15.057], [3.329, 9.028, 7.908], [9.567, 7.525, 5.2], [6.842, 2.643, 6.977], [7.813, 3.55, 10.879], [9.447, 0.409, 13.781], [5.318, 8.768, 13.985], [8.472, 10.111, 12.7], [4.412, 4.711, 10.795], [3.054, 9.044, 11.631], [8.491, 5.594, 12.681], [1.003, 3.437, 12.077], [0.75, 9.777, 12.414], [4.417, 0.663, 13.184], [10.394, 3.513, 23.819], [2.505, 0.932, 16.343], [8.668, 8.275, 19.57], [10.392, 10.203, 22.294], [5.143, 9.085, 22.007], [6.907, 5.34, 20.015], [5.028, 6.494, 19.522], [5.142, 6.363, 21.808], [5.143, 3.833, 21.998], [6.891, 3.514, 23.817], [0.063, 2.346, 19.749], [8.642, 9.088, 22.001], [3.549, 8.877, 17.727], [6.892, 4.952, 22.288], [10.395, 6.319, 23.759], [10.39, 1.07, 23.771], [7.008, 0.177, 19.999], [1.642, 9.083, 22.002], [10.324, 5.073, 20.176], [3.074, 7.257, 18.902], [1.642, 7.611, 23.391], [3.277, 10.281, 20.221], [3.651, 3.689, 18.274], [8.644, 3.838, 22.005], [5.592, 2.916, 18.635], [4.685, 7.707, 16.269], [8.39, 2.834, 18.438], [8.699, 6.595, 16.243], [5.15, 1.112, 21.81], [8.643, 6.366, 21.805], [3.39, 8.759, 23.821], [9.324, 8.301, 16.805], [0.296, 7.187, 18.859], [1.281, 1.774, 17.657], [6.931, 4.259, 17.957], [1.643, 2.364, 23.396], [8.768, 6.334, 19.568], [5.142, 7.612, 23.394], [6.776, 3.868, 16.004], [1.65, 9.812, 18.178], [10.395, 4.95, 22.288], [3.393, 6.317, 23.763], [1.647, 6.36, 21.805], [10.391, 8.76, 23.818], [3.392, 10.197, 22.293], [10.287, 9.08, 18.441], [6.892, 6.32, 23.762], [6.893, 8.761, 23.82], [8.644, 1.118, 21.81], [1.676, 0.966, 19.629], [1.644, 3.831, 22.001], [5.282, 8.423, 18.96], [3.394, 3.511, 23.818], [3.394, 4.949, 22.288], [8.642, 7.616, 23.39], [5.144, 2.366, 23.392], [3.395, 1.069, 23.762], [8.802, 1.252, 19.672], [1.639, 1.111, 21.813], [4.099, 0.313, 17.601], [6.604, 9.597, 16.161], [6.893, 10.204, 22.295], [10.498, 3.51, 18.027], [10.412, 10.325, 20.169], [7.071, 7.149, 15.095], [8.643, 2.365, 23.397], [0.366, 3.683, 16.014], [1.425, 0.834, 14.668], [6.897, 1.071, 23.77], [3.546, 5.114, 20.154], [3.16, 2.359, 19.631], [1.66, 6.025, 19.688], [9.136, 5.131, 17.723], [1.056, 4.354, 13.436], [4.581, 4.309, 14.967], [3.548, 2.797, 16.431], [10.181, 6.516, 13.125], [8.725, 3.104, 13.346], [7.565, 2.163, 14.671], [2.714, 9.285, 15.891], [6.817, 6.916, 12.721], [8.93, 0.102, 18.06], [3.416, 5.141, 12.425], [4.988, 1.013, 19.586], [3.075, 7.475, 14.52], [7.212, 9.113, 18.205], [7.325, 6.668, 17.888], [3.435, 3.284, 13.346], [0.818, 1.865, 12.363], [4.971, 5.262, 17.898]]}, "structure_after_r2SCAN": {"cell_angstrom": [10.5, 10.5, 29.0], "elements": "O O O O O O Si Si O Si Si O Si Si O O O Si O O O O O Si O Si O O O O O O Si O O Si Si Si O Si O O O O Si O O O Si O O Si Si Si O Si O O O Si O Si O O O Si O O O Si O O O Hf O Hf O O Hf O O O O O Hf Hf O O O O O O Hf O Hf O O O O Hf O O O O O O Hf Hf Hf Hf O O Hf O O O Hf Hf O O O Hf O O O Hf Hf Hf O Hf O O O Hf Hf O O Hf O O O O O Hf O O Gd O Li O Gd O Gd O Li Gd Gd Gd O O O O", "tags": "010010110101110000001111100001100101110110010101000011100010001111111111211221122212122212112112111122211112121122222122212122222121121112112111111111111111111111", "positions_angstrom": [[6.141, 8.973, 7.474], [10.337, 3.979, 11.238], [9.391, 1.949, 9.234], [10.166, 5.298, 6.428], [1.071, 7.943, 10.147], [6.963, 2.756, 8.586], [8.326, 3.214, 9.365], [0.698, 0.441, 13.221], [1.742, 6.793, 5.656], [4.384, 8.727, 10.629], [8.683, 5.002, 7.034], [8.816, 0.33, 11.274], [8.909, 3.981, 12.053], [6.149, 7.997, 15.311], [5.403, 3.307, 6.629], [3.148, 7.397, 7.833], [1.824, 9.548, 8.157], [3.17, 6.574, 6.428], [3.683, 3.306, 8.606], [4.172, 9.455, 9.223], [5.655, 9.354, 11.445], [7.168, 0.099, 13.261], [2.655, 5.293, 15.163], [3.786, 3.279, 10.26], [4.53, 7.165, 10.362], [0.199, 6.823, 6.178], [8.494, 9.266, 6.75], [4.538, 7.1, 5.7], [6.724, 8.22, 5.179], [6.833, 6.057, 10.57], [4.637, 2.144, 11.107], [7.877, 6.436, 6.813], [0.592, 8.653, 8.744], [2.297, 3.38, 10.859], [10.077, 9.801, 9.227], [9.034, 0.417, 9.69], [1.569, 8.349, 11.65], [5.707, 9.944, 12.962], [7.638, 0.006, 8.988], [1.232, 4.511, 14.882], [2.255, 4.018, 18.011], [3.407, 5.007, 6.68], [8.854, 4.558, 8.607], [1.57, 7.125, 12.685], [5.357, 8.448, 6.117], [4.865, 5.957, 13.445], [4.016, 9.436, 6.459], [6.167, 2.73, 13.532], [8.147, 7.855, 5.968], [7.968, 3.675, 6.349], [6.979, 1.038, 6.641], [7.304, 10.127, 7.462], [4.81, 2.214, 12.768], [5.381, 5.819, 10.043], [8.474, 8.438, 12.565], [4.506, 4.257, 7.595], [0.11, 7.644, 7.58], [5.345, 5.358, 8.509], [10.477, 5.582, 14.918], [3.329, 9.028, 7.908], [9.567, 7.525, 5.2], [6.842, 2.643, 6.977], [7.882, 3.466, 10.895], [9.617, 0.242, 13.742], [5.525, 8.571, 13.842], [8.616, 10.0, 12.641], [4.474, 4.669, 10.782], [3.134, 8.886, 11.646], [8.65, 5.429, 12.693], [1.102, 3.254, 11.939], [0.783, 9.625, 12.259], [4.638, 0.613, 13.265], [10.939, 2.882, 23.468], [3.019, 0.66, 15.939], [9.168, 7.698, 19.318], [10.937, 9.573, 21.942], [5.688, 8.454, 21.655], [7.469, 4.615, 19.753], [5.523, 6.013, 19.096], [5.687, 5.732, 21.456], [5.688, 3.203, 21.646], [7.435, 2.883, 23.465], [0.57, 1.742, 19.435], [9.187, 8.458, 21.65], [3.922, 8.506, 17.537], [7.437, 4.321, 21.936], [10.94, 5.689, 23.408], [10.935, 0.439, 23.419], [7.576, -0.432, 19.694], [2.186, 8.453, 21.651], [10.872, 4.432, 19.815], [3.593, 6.713, 18.578], [2.186, 6.98, 23.039], [3.781, 9.63, 19.841], [4.121, 3.097, 18.07], [9.188, 3.208, 21.654], [6.083, 2.316, 18.247], [4.901, 7.266, 16.05], [8.883, 2.252, 18.115], [8.797, 5.88, 15.976], [5.695, 0.482, 21.458], [9.187, 5.735, 21.453], [3.934, 8.129, 23.47], [9.548, 7.551, 16.645], [0.782, 6.603, 18.622], [1.853, 1.306, 17.381], [7.429, 3.729, 17.855], [2.187, 1.734, 23.044], [9.305, 5.777, 19.314], [5.687, 6.982, 23.042], [7.5, 3.93, 15.827], [2.042, 9.172, 17.955], [10.939, 4.319, 21.936], [3.938, 5.686, 23.412], [2.192, 5.73, 21.454], [10.936, 8.13, 23.466], [3.937, 9.567, 21.941], [10.708, 8.45, 18.124], [7.436, 5.689, 23.41], [7.438, 8.131, 23.468], [9.188, 0.488, 21.458], [2.196, 0.372, 19.282], [2.189, 3.201, 21.65], [5.694, 7.989, 18.66], [3.938, 2.88, 23.467], [3.938, 4.319, 21.937], [9.186, 6.985, 23.038], [5.689, 1.735, 23.04], [3.94, 0.438, 23.411], [9.338, 0.644, 19.338], [2.183, 0.481, 21.461], [4.386, -0.036, 17.356], [6.754, 9.263, 16.04], [7.438, 9.573, 21.943], [10.977, 3.038, 17.852], [10.91, 9.73, 19.836], [7.252, 6.836, 14.95], [9.188, 1.735, 23.045], [0.8, 3.281, 15.833], [1.697, 0.572, 14.44], [7.442, 0.44, 23.419], [4.09, 4.55, 19.81], [3.68, 1.768, 19.437], [2.212, 5.48, 19.365], [9.53, 4.63, 17.544], [1.326, 4.154, 13.27], [4.96, 4.334, 14.986], [4.07, 2.458, 16.132], [10.443, 6.152, 13.027], [9.045, 2.93, 13.252], [7.911, 1.99, 14.633], [3.144, 9.066, 15.624], [6.987, 6.791, 12.561], [9.457, -0.472, 17.715], [3.52, 4.877, 12.475], [5.538, 0.403, 19.246], [3.247, 7.301, 14.258], [7.699, 8.532, 17.897], [7.56, 6.103, 17.821], [3.744, 3.213, 13.383], [0.88, 1.691, 12.222], [5.391, 4.681, 17.555]]}, "run_times": ["melt and quench of 2 cells with the learned potential PET-MAD, 64 runs (162 atoms): 2,185 to 7,418 s each on 4 vCPUs (AMD EPYC, Intel Xeon).", "r²SCAN relaxation in VASP, 126 runs (162 atoms): 1,263 to 5,955 s each on 16 vCPUs (AMD EPYC, Intel Xeon).", "HSE06 single point in VASP, 4 runs (162 atoms): 1,555 to 2,656 s each on 16 vCPUs (AMD EPYC)."]}